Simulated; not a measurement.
{"formula": "CaY2Zn3", "space_group": "P4/mmm", "property": "electric field gradients and quadrupole couplings", "method": {"name": "r²SCAN", "program": "dft", "known_error": "In our tests on 74 crystals, 83 quadrupole couplings of various elements lay typically 10% from the measured ones, and within 25% four times in five, though small ones can be far off."}, "notes": ["The gradients are for atoms at rest. Vzz is the tensor's principal value of largest size. A coupling is the size of eQVzz/h, for the isotope's tabulated quadrupole moment Q (Stone, IAEA, INDC(NDS)-0833, 2021). A site's number counts its element's sites in the structure's order."], "caution": "Some of these results are doubtful; see the notes after them.", "values": {"sites": {"Ca": {"Vzz_1e21_V_per_m2": -1.36, "asymmetry": 0.0, "isotope": "43Ca", "quadrupole_coupling_size_MHz": 1.35, "highest_NQR_line_MHz": 0.288}, "Y": {"Vzz_1e21_V_per_m2": 1.57, "asymmetry": 0.0}, "Zn1": {"Vzz_1e21_V_per_m2": 0.16, "asymmetry": 0.0, "Vzz_axis": "along c (towards a neighbouring Zn)", "isotope": "67Zn", "quadrupole_coupling_size_MHz": 0.486, "highest_NQR_line_MHz": 0.146}, "Zn2": {"Vzz_1e21_V_per_m2": 0.1, "asymmetry": 0.0, "Vzz_axis": "along c", "isotope": "67Zn", "quadrupole_coupling_size_MHz": 0.304, "highest_NQR_line_MHz": 0.091}}}, "structure": {"cell": {"a": 3.591, "c": 10.79}, "sites": [["Ca", "1a", 0, 0, 0], ["Y", "2g", 0, 0, 0.3365], ["Zn", "1d", 0.5, 0.5, 0.5], ["Zn", "2h", 0.5, 0.5, 0.1805]], "relaxed_in": "r²SCAN", "starting_structure": "a calculated one from the Alexandria database"}, "ground_state": {"method": "r²SCAN", "program": "dft", "energy_above_hull_meV_per_atom": 12, "magnetic_order": "none"}, "notes_on_the_results": {"notes": ["At Zn1, a coarser mesh of k-points changes the gradient by 10%.", "At Zn2, a coarser mesh of k-points changes the gradient by 35%.", "At Ca and Y, a coarser mesh of k-points may change the gradient by up to a quarter, or by 0.04 × 10²¹ V/m² where it is small."]}, "run_times": {"this_property": ["r²SCAN single point with electric field gradients (6 atoms, 2,890 k-points): 11 s on 16 vCPUs (AMD EPYC).", "r²SCAN single point with electric field gradients (6 atoms, 1,296 k-points): 14 s on 4 vCPUs (AMD EPYC).", "Together these used 3.9 vCPU-minutes."]}}